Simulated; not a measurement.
{"formula": "CsTaMoO6", "space_group": "Imma", "property": "refractive index and optical absorption", "method": {"name": "r²SCAN by independent particles, moved to HSE06's gap, without excitons, local fields, phonons or spin–orbit coupling", "program": "dft", "known_error": "In our tests on 54 crystals with direct gaps over 1.2 eV, it missed the refractive index measured below the gap by 3% on average, while Abbe numbers were about a quarter too high, and absorption near the edge was often only half the measured."}, "notes": ["The onsets share the error of HSE06's gap. In our tests on 25 oxides of early transition metals to which it gave 2 to 4 eV, HSE06 missed the measured gap, mostly an edge of absorption, by 0.4 eV on average, and was usually too wide.", "Coordinates of k are in the reciprocal axes of the conventional cell.", "The remaining notes are on the crystal's structure and ground state.", "The gap in r²SCAN is typically 20 to 30% too narrow, by our tests."], "values": {"refractive_index_at_long_wavelengths": 2.27, "electronic_permittivity": 5.14, "refractive_index_at_589_nm": 2.4, "refractive_index_at_589_nm_by_polarisation": {"along a": 2.43, "along b": 2.37, "along c": 2.41}, "birefringence_at_long_wavelengths": 0.039, "birefringence_at_589_nm": 0.06, "abbe_number": 12, "onset_of_direct_absorption_at_1_per_μm_eV": 3.62, "onset_above_band_gap_eV": 0.16, "onset_of_direct_absorption_at_10_per_μm_eV": 3.9, "direct_absorption_at_589_nm_per_μm": 0, "efficiency_of_an_ideal_solar_cell_0.5_μm_thick_by_direct_absorption_percent": 0.8}, "structure": {"cell": {"a": 7.305, "b": 7.373, "c": 10.393}, "sites": [["Cs", "4e", 0, 0.25, 0.6268], ["Ta", "4a", 0, 0, 0], ["Mo", "4c", 0.25, 0.25, 0.25], ["O", "4e", 0, 0.25, 0.3066], ["O", "4e", 0, 0.25, 0.9362], ["O", "16j", 0.1891, 0.069, 0.1276]], "relaxed_in": "r²SCAN", "starting_structure": "a calculated one from the Alexandria database"}, "ground_state": {"method": "r²SCAN", "program": "dft", "energy_above_hull_meV_per_atom": 0, "magnetic_order": "none"}, "notes_on_the_results": {"notes": ["Every transition is moved up by 0.90 eV, which makes the least direct gap 3.51 eV, as in HSE06. The band gap in HSE06 is 3.46 eV, and without phonons nothing is absorbed between the two.", "The transition across r²SCAN's least direct gap, at the zone-boundary point k = (0, 0, 1), is forbidden or nearly so: its Kane energy 2|p|²/m is under 0.01 eV. The first transition at that point whose mean Kane energy is 1 eV or more lies 1.09 eV higher.", "Some polarisation reaches 1 per μm at 3.58 eV, and at 3.69 eV all of them do, a spread of 0.11 eV. By axis, it is first reached at 3.69 eV along a, 3.58 eV along b and 3.62 eV along c.", "Up to 11 eV, the mean ε₂, smoothed by 0.1 eV, has peaks of 14 at 4.5 eV, 4.8 at 6.2 eV and 3.4 at 10.6 eV."]}, "run_times": {"this_property": ["HSE06 single point with band energies (18 atoms, 45 k-points, bands at 7 k-points): 40 s on 16 vCPUs (Intel Xeon).", "r²SCAN single point with independent-particle optics (18 atoms, 72 k-points, 36-point k-mesh for the optics, 151 bands, k·p interpolation between the k-points): 99 s on 4 vCPUs (Intel Xeon).", "r²SCAN single point with independent-particle optics (18 atoms, 72 k-points, 1 k-point for the optics, 50 empty bands): 30 s on 4 vCPUs (Intel Xeon).", "Together these used 19 vCPU-minutes."]}}